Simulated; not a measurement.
{"formula": "MgI2·8H2O", "space_group": "Cmce", "property": "electric field gradients and quadrupole couplings", "method": {"name": "r²SCAN+rVV10", "program": "dft", "known_error": "In our tests on 74 crystals, 83 quadrupole couplings of various elements lay typically 10% from the measured ones, and within 25% four times in five, though small ones can be far off."}, "notes": ["The gradients are for atoms at rest. Vzz is the tensor's principal value of largest size. A coupling is the size of eQVzz/h, for the isotope's tabulated quadrupole moment Q (Stone, IAEA, INDC(NDS)-0833, 2021). A site's number counts its element's sites in the structure's order.", "Spin–orbit coupling is left out, which can move the gradients at and beside I. In our tests it moved some heavy elements' by next to nothing, and Bi's in Bi₂Se₃ by over half.", "Our tests had no ²H. Where water or a CH₃, NH₃ or NH₄ group turns, a measured coupling is an average, and can be far smaller.", "The remaining notes are on the crystal's structure and ground state.", "In a crystal of molecules, the gap in r²SCAN+rVV10 was typically 35 to 45% narrower than by G₀W₀ in our tests.", "With spin–orbit coupling a gap in r²SCAN+rVV10 is usually too narrow, so it needn't be nearer the real one than the gap without."], "caution": "Some of these results are doubtful; see the notes after them.", "structure": {"cell": {"a": 8.232, "b": 16.072, "c": 9.373}, "sites": [["Mg", "4a", 0, 0, 0], ["O", "8d", 0.2514, 0, 0], ["O", "8e", 0.25, 0.1524, 0.25], ["O", "8f", 0, 0.0437, 0.205], ["O", "8f", 0, 0.1182, 0.9211], ["H", "8f", 0, 0.1307, 0.8193], ["H", "8f", 0, 0.1717, 0.9698], ["H", "16g", 0.0939, 0.0791, 0.226], ["H", "16g", 0.1788, 0.0461, 0.5276], ["H", "16g", 0.2218, 0.1885, 0.3292], ["I", "8f", 0, 0.1801, 0.5637]], "relaxed_in": "r²SCAN+rVV10", "starting_structure": "a calculated one from the Materials Project"}, "values": {"sites": {"Mg": {"Vzz_1e21_V_per_m2": -0.73, "asymmetry": 0.71, "isotope": "25Mg", "quadrupole_coupling_size_MHz": 3.53, "highest_NQR_line_MHz": 0.98}, "O1": {"Vzz_1e21_V_per_m2": -15.6, "asymmetry": 0.72, "isotope": "17O", "quadrupole_coupling_size_MHz": 9.65, "highest_NQR_line_MHz": 2.68}, "O2": {"Vzz_1e21_V_per_m2": -15.0, "asymmetry": 0.77, "isotope": "17O", "quadrupole_coupling_size_MHz": 9.28, "highest_NQR_line_MHz": 2.55}, "O3": {"Vzz_1e21_V_per_m2": -12.7, "asymmetry": 0.81, "isotope": "17O", "quadrupole_coupling_size_MHz": 7.86, "highest_NQR_line_MHz": 2.15}, "O4": {"Vzz_1e21_V_per_m2": -15.2, "asymmetry": 0.71, "isotope": "17O", "quadrupole_coupling_size_MHz": 9.41, "highest_NQR_line_MHz": 2.61}, "H1": {"Vzz_1e21_V_per_m2": 3.8, "asymmetry": 0.14, "isotope": "2H", "quadrupole_coupling_size_MHz": 0.263, "highest_NQR_line_MHz": 0.206}, "H2": {"Vzz_1e21_V_per_m2": 3.86, "asymmetry": 0.14, "isotope": "2H", "quadrupole_coupling_size_MHz": 0.267, "highest_NQR_line_MHz": 0.209}, "H3": {"Vzz_1e21_V_per_m2": 3.43, "asymmetry": 0.12, "isotope": "2H", "quadrupole_coupling_size_MHz": 0.237, "highest_NQR_line_MHz": 0.185}, "H4": {"Vzz_1e21_V_per_m2": 3.91, "asymmetry": 0.13, "isotope": "2H", "quadrupole_coupling_size_MHz": 0.27, "highest_NQR_line_MHz": 0.212}, "H5": {"Vzz_1e21_V_per_m2": 4.05, "asymmetry": 0.11, "isotope": "2H", "quadrupole_coupling_size_MHz": 0.28, "highest_NQR_line_MHz": 0.218}, "I": {"Vzz_1e21_V_per_m2": 7.28, "asymmetry": 0.02, "Vzz_axis": "towards a neighbouring H", "isotope": "127I", "quadrupole_coupling_size_MHz": 121, "highest_NQR_line_MHz": 36.3}}}, "ground_state": {"method": "r²SCAN+rVV10", "program": "dft", "energy_above_hull_meV_per_atom": 3, "magnetic_order": "none"}, "notes_on_the_results": {"notes": ["Among the atoms of I, Vzz lies along 2 different directions.", "By Löwdin's projections, I's p orbital along the axis of Vzz holds 1.83 electrons, and the two across it 1.90 each on average. These counts move charge from anions to cations, so they compare only between sites with like neighbours, and to about 0.03 electron. In our tests an imbalance of under 0.2 electron followed the gradient poorly.", "Where the asymmetry is near 1, Vzz's sign and axis say little."]}, "run_times": {"this_property": ["r²SCAN+rVV10 single point with electric field gradients (54 atoms, 72 k-points): 14 s on 16 vCPUs (AMD EPYC).", "r²SCAN+rVV10 single point (54 atoms, 72 k-points): 22 s on 16 vCPUs (AMD EPYC).", "Together these used 9.6 vCPU-minutes."]}}